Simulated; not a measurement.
{"material": "amorphous SiO₂/largely crystalline HfO₂ with an oxide layer of 50% Tm and 50% Y", "family": "dipole layers between amorphous silica and largely crystalline hafnia", "design": {"dopant": "Y", "codopant": "Tm", "share": 50}, "added_cations_1e14_per_cm2": {"Tm": 3.63, "Y": 3.63}, "method": "Learned potentials made this structure. NEP89 quenched the two films, and PET-MAD relaxed them, and then, with every mass set to 25 u, melted the middle of the stack at 5000 K, held it at 3200 K for 4.5 ps, cooled it to 1400 K in 9 ps and then to 100 K, and relaxed it. r²SCAN in our DFT code at 500 eV (PAW, Γ point, dipole correction) then relaxed it for up to 12 steps, towards 0.12 eV/Å. Atoms tagged 0 stayed where the potentials put them, and those tagged 2 moved as one body. The undoped stacks' and crystalline oxides' values were calculated beforehand in our DFT code, with the same PAW files. A threshold shift is the vacuum step of a blank, which is the same stack with a layer of HfO₂, less this stack's. The learned potential is poor for open 4f shells, so it melted Lu in place of Tm, and only the DFT relaxation tells the two apart. There Tm is trivalent, with its 4f electrons held in the core, so their levels are left out of the gap.", "check_against_measurements": "This method missed its check: for six elements, differences between mean shifts were 0.32 V off, where 0.25 was allowed and predicting no change gives 0.44. That supports a large change's direction, and not its size. The other quantities are unchecked. No measured shift was compared for Tm. Measured with Y alone, in other stacks: −0.14 V for 0.1 nm of its oxide, and −0.22 V for 0.7 nm (Zheng et al., IEEE Transactions on Electron Devices, 2022).", "limits": "There is no silicon channel, gate metal or fixed charge, and the layer was put at the interface by hand. The potentials have no explicit long-range electrostatics. PET-MAD's energies favour large dipoles more than r²SCAN's do, so it probably exaggerates differences between layers. The slab's free faces can set its gap. The melt's height is fixed by an assumed volume for each oxide, which the added thickness mostly repeats.", "note": "This is one small glass. Its step scatters from glass to glass by 0.6 to 1.2 V, depending on the layer, so only the mean of many is a prediction. A state's shares are as our DFT code divides it among the atoms, and another division would give other shares.", "caution": "Some of these results are doubtful; see the notes after them.", "zero_of_the_shifts": "The blank only adds HfO₂ to HfO₂, which should shift nothing, yet its vacuum step lies 0.26 ± 0.05 V from that of the stack with no layer, for an unknown cause. So the zero of these shifts is unsure by about that much, and those from the blank were mostly more negative than the measured ones.", "threshold_shift_of_all_cells_V": {"mean": -0.305, "standard_error": 0.077, "cells": 127, "mean_from_the_stack_with_no_layer": -0.043}, "r2SCAN": {"vacuum_step_hafnia_less_silica_eV": -1.229, "slab_gap_eV": 3.942, "highest_filled_state_shares": {"O": 0.94, "Si": 0.01, "Hf": 0.0, "Y": 0.0, "Tm": 0.05}, "lowest_empty_state_shares": {"O": 0.44, "Si": 0.0, "Hf": 0.5, "Y": 0.05, "Tm": 0.01}, "threshold_shift_V": 0.202, "largest_force_left_eV_per_angstrom": 0.087, "dopants": {"Tm": {"effective_coordination_number": 5.16, "oxygen_bond_angstrom": 2.229, "share_of_its_oxygens_on_Si": 0.45, "share_of_its_oxygens_on_Hf": 0.55}, "Y": {"effective_coordination_number": 5.11, "oxygen_bond_angstrom": 2.246, "share_of_its_oxygens_on_Si": 0.5, "share_of_its_oxygens_on_Hf": 0.5}}, "Si_O_Si_bridges": 41, "oxygens_on_one_Si": 14, "O_O_bonds": 0}, "structure_from_the_learned_potentials": {"cell_angstrom": [10.5, 10.5, 29.0], "elements": "O Si O Si O O O O O O Si O Si O O O O Si O Si O O O Si O O Si O O O O Si Si Si O O Si O Si O O O O O O O Si Si Si O Si O Si Si O Si O O O O Si O Si Si O O O O O O Si O O Hf O O O O O O O Hf O O Hf O O Hf Hf Hf Hf O O O O O Hf O O O O O Hf O Hf Hf Hf O Hf O Hf Hf O O O Hf O Hf Hf O O O O Hf O O O O O O Hf O O Hf O O Hf O O Hf Hf O O O Y O O O Y O Tm O O Y Tm O Y O O O O Tm O Tm", "tags": "10001100010110110101101110011001111100011100111000100111100001000000010011211212221112221112221121211221212112211211211221221222211222112112221111111111111111111111", "positions_angstrom": [[1.507, 3.045, 10.255], [8.499, 0.38, 6.342], [6.005, 5.307, 7.934], [9.253, 5.872, 6.877], [0.319, 6.883, 18.639], [6.976, 3.849, 9.969], [2.183, 1.842, 8.123], [8.112, 10.235, 7.785], [0.698, 2.908, 6.202], [6.387, 8.989, 9.365], [9.8, 2.844, 7.049], [7.515, 6.37, 10.125], [1.004, 1.88, 9.224], [5.594, 0.103, 7.316], [1.294, 1.696, 12.498], [10.08, 10.132, 12.203], [1.512, 9.627, 7.791], [6.178, 9.103, 10.983], [10.091, 1.973, 8.386], [8.973, 6.972, 9.75], [4.5, 3.701, 9.806], [7.318, 10.379, 5.33], [6.436, 1.038, 9.583], [6.14, 3.749, 15.858], [4.732, 1.878, 12.994], [7.854, 5.862, 6.044], [1.434, 7.113, 6.028], [8.775, 8.022, 12.761], [2.824, 8.403, 9.766], [1.994, 0.681, 5.762], [9.397, 4.352, 7.416], [8.853, 9.194, 11.667], [0.968, 0.313, 11.73], [1.33, 3.206, 11.875], [0.117, 5.967, 13.315], [6.122, 7.814, 11.89], [5.011, 2.874, 6.127], [5.503, 6.865, 5.827], [4.252, 7.87, 5.834], [2.234, 9.852, 11.987], [7.67, 3.327, 16.015], [0.866, 0.556, 10.137], [9.069, 6.907, 8.14], [4.816, 9.271, 5.119], [9.183, 8.512, 10.222], [5.891, 5.046, 14.875], [7.054, 5.102, 11.018], [2.5, 8.381, 8.183], [2.096, 2.129, 6.518], [8.59, 2.023, 6.32], [3.289, 8.853, 11.259], [5.71, 4.23, 5.546], [5.738, 3.947, 8.81], [9.87, 5.302, 12.049], [8.227, 5.108, 12.222], [4.643, 1.332, 14.507], [10.05, 6.068, 10.613], [1.685, 7.072, 7.647], [0.053, 6.23, 5.909], [9.991, 10.393, 6.036], [1.025, 9.971, 6.261], [5.769, 5.206, 11.979], [6.66, 10.376, 8.497], [6.28, 5.552, 6.333], [3.852, 8.416, 7.301], [5.303, 1.534, 5.245], [3.381, 3.003, 6.093], [5.571, 2.79, 7.672], [1.128, 8.597, 5.433], [10.324, 3.763, 12.022], [5.718, 0.02, 5.692], [2.946, 6.941, 5.342], [1.175, 5.165, 20.308], [6.277, 1.372, 19.627], [6.326, 9.236, 22.062], [5.459, 4.433, 17.234], [2.163, 2.81, 18.774], [6.323, 3.99, 22.063], [6.17, 10.313, 18.19], [8.076, 3.664, 23.874], [8.076, 8.915, 23.874], [4.574, 5.104, 22.356], [2.756, 8.492, 19.499], [1.023, 0.451, 20.189], [9.794, 1.436, 19.649], [9.824, 9.238, 22.058], [1.082, 1.221, 23.821], [8.074, 10.353, 22.348], [9.042, 7.025, 17.131], [2.159, 6.682, 19.397], [4.784, 6.365, 16.205], [9.828, 1.263, 21.867], [4.576, 1.221, 23.821], [2.822, 3.991, 22.064], [1.417, 8.996, 14.776], [0.106, 6.558, 15.979], [4.576, 10.352, 22.349], [4.594, 5.242, 19.967], [1.073, 3.662, 23.881], [2.852, 3.664, 16.46], [3.145, 0.88, 15.038], [6.325, 6.514, 21.872], [2.824, 7.768, 23.453], [10.277, 1.31, 17.728], [2.824, 2.515, 23.448], [9.199, 3.116, 17.266], [9.825, 2.517, 23.449], [8.254, 7.607, 15.297], [7.54, 8.968, 19.134], [1.07, 8.915, 23.875], [1.075, 5.102, 22.356], [9.738, 5.405, 19.679], [3.245, 6.025, 17.826], [2.827, 1.268, 21.861], [5.736, 8.073, 19.557], [2.83, 1.265, 19.762], [4.571, 3.662, 23.877], [6.346, 6.129, 19.48], [3.711, 4.019, 18.262], [9.828, 3.987, 22.062], [8.068, 1.225, 23.818], [8.977, 5.096, 17.75], [1.081, 6.474, 23.825], [1.074, 10.354, 22.348], [8.46, 9.032, 17.414], [2.829, 6.518, 21.869], [2.823, 9.242, 22.066], [9.824, 6.513, 21.871], [8.077, 6.473, 23.827], [5.286, 2.435, 15.52], [4.247, 9.291, 18.555], [6.323, 1.264, 21.862], [4.576, 8.911, 23.874], [6.326, 7.765, 23.453], [8.36, 7.183, 19.34], [8.147, 0.043, 20.21], [9.825, 7.77, 23.45], [7.824, 4.964, 20.287], [4.567, 0.092, 20.237], [6.323, 2.516, 23.446], [8.077, 5.103, 22.354], [4.575, 6.471, 23.831], [4.721, 2.508, 19.272], [6.542, 6.839, 17.408], [5.069, 1.902, 10.897], [2.359, 4.177, 12.654], [4.654, 9.82, 11.149], [0.217, 3.225, 15.96], [1.366, 4.941, 15.211], [7.844, 2.154, 18.749], [3.872, 5.668, 12.834], [3.052, 0.351, 17.986], [4.314, 8.466, 16.705], [7.058, 6.738, 13.512], [1.806, 1.779, 16.651], [5.446, 10.402, 14.698], [6.57, 9.069, 16.003], [3.383, 7.648, 12.31], [9.983, 3.377, 19.32], [7.443, 10.003, 11.586], [3.255, 6.104, 14.846], [10.31, 7.866, 14.306], [5.467, 7.619, 14.714], [3.411, 9.11, 14.685]]}, "structure_after_r2SCAN": {"cell_angstrom": [10.5, 10.5, 29.0], "elements": "O Si O Si O O O O O O Si O Si O O O O Si O Si O O O Si O O Si O O O O Si Si Si O O Si O Si O O O O O O O Si Si Si O Si O Si Si O Si O O O O Si O Si Si O O O O O O Si O O Hf O O O O O O O Hf O O Hf O O Hf Hf Hf Hf O O O O O Hf O O O O O Hf O Hf Hf Hf O Hf O Hf Hf O O O Hf O Hf Hf O O O O Hf O O O O O O Hf O O Hf O O Hf O O Hf Hf O O O Y O O O Y O Tm O O Y Tm O Y O O O O Tm O Tm", "tags": "10001100010110110101101110011001111100011100111000100111100001000000010011211212221112221112221121211221212112211211211221221222211222112112221111111111111111111111", "positions_angstrom": [[1.52, 3.005, 10.251], [8.499, 0.38, 6.342], [6.005, 5.307, 7.934], [9.253, 5.872, 6.877], [-0.237, 6.802, 18.572], [6.999, 3.882, 9.911], [2.183, 1.842, 8.123], [8.112, 10.235, 7.785], [0.698, 2.908, 6.202], [6.348, 8.982, 9.323], [9.8, 2.844, 7.049], [7.49, 6.424, 10.128], [0.997, 1.858, 9.218], [5.594, 0.103, 7.316], [1.143, 1.7, 12.497], [9.995, 10.115, 12.166], [1.512, 9.627, 7.791], [6.093, 9.145, 10.925], [10.091, 1.973, 8.386], [8.946, 7.005, 9.735], [4.491, 3.708, 9.789], [7.318, 10.379, 5.33], [6.395, 1.026, 9.588], [5.643, 3.691, 15.664], [4.534, 1.859, 12.886], [7.854, 5.862, 6.044], [1.434, 7.113, 6.028], [8.64, 7.984, 12.616], [2.769, 8.387, 9.767], [1.994, 0.681, 5.762], [9.397, 4.352, 7.416], [8.771, 9.203, 11.584], [0.89, 0.306, 11.73], [1.265, 3.198, 11.853], [-0.003, 5.99, 13.292], [5.972, 7.875, 11.836], [5.011, 2.874, 6.127], [5.503, 6.865, 5.827], [4.252, 7.87, 5.834], [2.178, 9.863, 12.008], [7.218, 3.444, 15.69], [0.868, 0.531, 10.128], [9.069, 6.907, 8.14], [4.816, 9.271, 5.119], [9.155, 8.564, 10.14], [5.2, 4.888, 14.62], [7.026, 5.118, 10.968], [2.5, 8.381, 8.183], [2.096, 2.129, 6.518], [8.59, 2.023, 6.32], [3.229, 8.863, 11.24], [5.71, 4.23, 5.546], [5.738, 3.947, 8.81], [9.805, 5.318, 12.009], [8.173, 5.099, 12.188], [4.332, 1.232, 14.358], [10.024, 6.109, 10.596], [1.685, 7.072, 7.647], [0.053, 6.23, 5.909], [9.991, 10.393, 6.036], [1.025, 9.971, 6.261], [5.727, 5.261, 11.888], [6.66, 10.376, 8.497], [6.28, 5.552, 6.333], [3.852, 8.416, 7.301], [5.303, 1.534, 5.245], [3.381, 3.003, 6.093], [5.571, 2.79, 7.672], [1.128, 8.597, 5.433], [10.269, 3.786, 11.931], [5.718, 0.02, 5.692], [2.946, 6.941, 5.342], [0.517, 4.934, 20.02], [5.647, 1.212, 19.29], [5.623, 9.087, 21.746], [5.01, 4.412, 17.065], [1.545, 2.684, 18.365], [5.62, 3.84, 21.748], [5.544, 10.12, 17.919], [7.373, 3.514, 23.558], [7.372, 8.765, 23.559], [3.87, 4.954, 22.041], [2.147, 8.254, 19.174], [0.344, 0.32, 19.85], [9.098, 1.242, 19.248], [9.121, 9.088, 21.743], [0.379, 1.072, 23.506], [7.371, 10.203, 22.033], [8.813, 7.054, 17.054], [1.697, 6.408, 19.244], [4.313, 6.339, 16.015], [9.124, 1.113, 21.552], [3.873, 1.072, 23.505], [2.119, 3.841, 21.748], [1.041, 9.239, 14.736], [-0.123, 6.663, 15.917], [3.873, 10.202, 22.034], [3.808, 5.198, 19.651], [0.37, 3.512, 23.566], [2.49, 3.426, 16.063], [2.817, 0.807, 14.78], [5.622, 6.364, 21.556], [2.121, 7.618, 23.138], [9.65, 1.212, 17.34], [2.121, 2.365, 23.133], [8.729, 3.089, 16.944], [9.122, 2.367, 23.134], [8.002, 7.628, 15.175], [6.847, 8.754, 18.949], [0.367, 8.765, 23.56], [0.372, 4.952, 22.041], [9.091, 5.249, 19.442], [2.518, 5.774, 17.46], [2.124, 1.118, 21.546], [5.015, 7.899, 19.326], [2.147, 1.155, 19.432], [3.867, 3.512, 23.562], [5.68, 5.97, 19.189], [3.138, 3.826, 17.888], [9.125, 3.837, 21.747], [7.364, 1.075, 23.503], [8.513, 5.096, 17.455], [0.378, 6.324, 23.51], [0.37, 10.204, 22.033], [7.969, 8.956, 17.363], [2.126, 6.368, 21.554], [2.12, 9.092, 21.751], [9.121, 6.364, 21.556], [7.373, 6.324, 23.512], [4.939, 2.262, 15.48], [3.591, 9.15, 18.27], [5.62, 1.114, 21.547], [3.873, 8.761, 23.559], [5.622, 7.616, 23.138], [7.715, 7.021, 19.198], [7.436, -0.09, 19.922], [9.122, 7.62, 23.135], [7.137, 4.771, 19.96], [3.869, -0.042, 19.922], [5.62, 2.366, 23.131], [7.374, 4.954, 22.038], [3.872, 6.321, 23.516], [4.09, 2.375, 18.995], [5.952, 6.868, 17.242], [4.885, 1.849, 10.805], [2.292, 4.154, 12.617], [4.559, 9.858, 11.054], [-0.205, 3.254, 15.747], [1.081, 4.992, 15.181], [7.184, 1.984, 18.369], [3.809, 5.625, 12.846], [2.381, 0.198, 17.687], [3.803, 8.359, 16.428], [6.903, 6.753, 13.39], [1.286, 1.575, 16.23], [5.087, 10.278, 14.504], [6.186, 8.98, 15.856], [3.278, 7.683, 12.312], [9.312, 3.203, 19.009], [7.371, 10.019, 11.53], [2.803, 6.3, 14.658], [10.071, 7.931, 14.244], [5.214, 7.46, 14.555], [3.029, 9.012, 14.407]]}, "notes_on_the_results": {"known_limit": "Where our DFT code holds a lanthanide's 4f shell in the core, it uses pslibrary's PAW files with an added f projector. That projector was set by agreement with VASP, so a repeat in VASP isn't wholly independent. "}, "run_times": ["melt and quench of 2 cells with the learned potential PET-MAD, 64 runs (164 atoms): 2,358 to 5,002 s each on 4 vCPUs (AMD EPYC, Intel Xeon).", "r²SCAN relaxation in our DFT code, 128 runs (164 atoms): 153 to 1,364 s each on 16 vCPUs (AMD EPYC, Intel Xeon).", "HSE06 single point in our DFT code, 4 runs (164 atoms): 832 to 1,126 s each on 16 vCPUs (AMD EPYC, Intel Xeon)."]}